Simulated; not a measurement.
{"formula": "LaAg2Al2", "space_group": "P4/nmm", "property": "orbital make-up of the electronic states", "method": {"name": "r²SCAN, with Löwdin's projections of the states", "program": "our DFT code", "known_error": "In our tests on 61 crystals, our DFT code and VASP agreed within 0.05 eV on a centre and 1 point on a share nine times in ten, but another choice of orbitals often changes a share by 10 to 60% of itself, and typically moves a centre by 0.1 eV, or by 0.3 for an early metal's d and 0.7 for a metal's p."}, "notes": ["Our DFT code projects the states on free atoms' orbitals, made orthogonal by Löwdin's method, and our own script averages over energy, so counts and shares are approximate.", "A shell's centre is the mean energy of the middle 80% of its filled states, over all its element's atoms, and its marks are the means around their 10% and 90% points. Its count includes its share of the bonds, so a formally empty shell has one too.", "Energies are from the Fermi level, and states are counted down to −12 eV, or −17 for La 5d and Al 3p. A shell may have gaps between its marks, so its centre is a mean and needn't be a level. Weight in a distant band can pull a mark far out, and the centre too.", "Densities of states are of both spins, and are converged to about 5%, except beside narrow peaks and in dips. Those at the Fermi level are averaged over about 0.1 eV, so beside a steep edge they take in its tail.", "The rest of the states lies in shells that aren't named, such as most elements' outer s, or in no orbital, as between the atoms. Most metals' empty p shells aren't projected on, so their neighbours' counts and shares take in part of that weight.", "The d shell of La is wide enough to take in part of the neighbours' states, so its weight in the filled states and at the Fermi level can be too high.", "The f shell of La is empty in the free atom, so its count is mixed in from other states, and its weight in the filled states and at the Fermi level depends much on the projection."], "values": {"filled_shells": {"La 5d": {"electrons_per_atom": 2.2, "centre_eV": -1.91, "lower_mark_eV": -5.9, "upper_mark_eV": -0.2}, "La 4f": {"electrons_per_atom": 0.1, "centre_eV": -1.56, "lower_mark_eV": -5.5, "upper_mark_eV": -0.2}, "Ag 4d": {"electrons_per_atom": 9.7, "centre_eV": -5.44, "lower_mark_eV": -6.2, "upper_mark_eV": -4.5}, "Al 3p": {"electrons_per_atom": 2.4, "centre_eV": -2.34, "lower_mark_eV": -6.0, "upper_mark_eV": -0.3}}, "states_at_the_fermi_level_per_eV_per_atom": 0.61, "mean_states_per_eV_per_atom_in_ranges_from_the_fermi_level": {"−1.5 to 0 eV": 0.57, "−0.3 to 0 eV": 0.62, "0 to 0.3 eV": 0.5, "0 to 1.5 eV": 0.38}, "shares_at_the_fermi_level_percent": {"Al 3p": 41, "La 5d": 40, "Ag 4d": 6, "La 4f": 3, "the rest": 10}, "states_at_the_fermi_level_per_eV_per_atom_of_its_element": {"La 5d": 1.22, "La 4f": 0.088, "Ag 4d": 0.086, "Al 3p": 0.62}}, "structure": {"origin_choice": 2, "cell": {"a": 4.447, "c": 10.792}, "sites": [["La", "2c", 0.25, 0.25, 0.2509], ["Ag", "2a", 0.75, 0.25, 0], ["Ag", "2c", 0.25, 0.25, 0.6298], ["Al", "2b", 0.75, 0.25, 0.5], ["Al", "2c", 0.25, 0.25, 0.8687]], "relaxed_in": "r²SCAN", "starting_structure": "a calculated one from the Alexandria database"}, "ground_state": {"method": "r²SCAN", "program": "our DFT code", "energy_above_hull_meV_per_atom": 25, "magnetic_order": "none"}, "notes_on_the_results": {"notes": ["Within 1.5 eV of the Fermi level the density of states, per eV and atom and averaged over about 0.1 eV, is highest (0.73) at −0.45 eV. It stays above half of that from −1.43 to +0.88 eV. Within 1.5 eV of the Fermi level it is lowest (0.26) at the upper end of that range."]}, "run_times": {"this_property": ["Our DFT code, r²SCAN single point with density of states (10 atoms, 256 k-points, 1,350-point k-mesh for the density of states): 18 s on 16 vCPUs (AMD EPYC)."]}}